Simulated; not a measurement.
{"formula": "ICl3", "space_group": "P2_1/c", "property": "point defect", "of": {"defect": "O on Cl's site", "site": ["Cl", "4e", 0.2517, 0.7474, 0.3042]}, "method": {"name": "HSE06 supercell at one k-point, with the atoms held where r²SCAN+rVV10 left them after a search in PBEsol, and corrected for its size", "program": "VASP 6.6.1, with our DFT code for the band gap and the permittivities, and pydefect 0.10.1 for the correction", "known_error": "Only two deep acceptors' levels were checked, which were 0.06 and 0.13 eV deeper than measured; it binds localised holes less deeply than our study in r²SCAN, by up to 2 eV in the widest gaps."}, "notes": ["Only the nearest neighbours are listed, so longer bonds may be left out.", "The remaining notes are on the crystal's structure and ground state.", "The gap of a halide in r²SCAN+rVV10 is typically 25 to 35% too narrow, by our tests."], "caution": "Some of these results are doubtful; see the notes after them.", "structure": {"cell": {"a": 5.685, "b": 12.338, "c": 7.247, "beta": 108.73}, "sites": [["I", "4e", 0.0509, 0.1597, 0.0186], ["Cl", "4e", 0.2517, 0.7474, 0.3042], ["Cl", "4e", 0.2936, 0.0775, 0.3212], ["Cl", "4e", 0.2935, 0.0869, 0.8313]], "relaxed_in": "r²SCAN+rVV10", "starting_structure": "a guess, made by putting other elements into another crystal's structure, and relaxing or resizing it with learned potentials"}, "values": {"host_band_gap_eV": 2.89, "stable_charges": [1, 0, -1], "transition_levels": [{"charges": "+1/0", "above_valence_band_eV": 1.01, "below_conduction_band_eV": 1.88}, {"charges": "0/-1", "above_valence_band_eV": 1.29, "below_conduction_band_eV": 1.6}]}, "ground_state": {"method": "r²SCAN+rVV10", "program": "our DFT code", "energy_above_hull_meV_per_atom": 0, "magnetic_order": "none"}, "notes_on_the_results": {"notes": ["Charges from +1 to −1 were calculated, in a supercell of 48 atoms whose images lie 10.5 Å apart. There, at one mean-value k-point, away from Γ, VASP relaxed eleven defect structures with PBEsol, and then, with r²SCAN+rVV10, the best at each charge that the defect held. A relaxation stops, often at its first step in the second functional, once it is predicted to gain under 4 meV more in the first or 8 meV in the second, and that gain is counted. One that runs out of steps may have up to 50 meV left. The size correction (after Kumagai and Oba) uses a static permittivity of 4.5 to 11.6 by axis. Of three sites it is on the one that is lowest at a charge of −1, by 0.46 and 0.52 eV in PBEsol. Its other charges were started only there, and on another site its levels may differ.", "VASP then ran HSE06 on four of the defect's structures and on the perfect cell, with the atoms held. Those are the states that were stable in r²SCAN or might become so, and the hybrid hasn't tested any other charge. The valence-band top is the perfect cell's highest level, moved by r²SCAN's step from its k-point to the true top, and the gap of 2.9 eV is HSE06's by our DFT code. These values leave out spin–orbit coupling, which narrows the ground state's gap by 0.02 eV.", "As the Fermi level rises through the gap, the defect's charge goes from +1 to 0, then −1. (+1/0) lies 1.01 eV above the valence-band top and 1.88 eV below the conduction-band bottom. (0/−1) lies 1.29 eV above the valence-band top and 1.60 eV below the conduction-band bottom.", "Counting from the valence-band top, the study from r²SCAN+rVV10's energies, in the same gap, has (+1/0) unsettled at 0.50 eV; (0/−1) at 1.57 eV. That study's energy at a charge of 0 isn't plain r²SCAN's, whose self-interaction tends to spread a carrier. The trapped hole's energy is taken from its orbital, as calculated in the same structure without that carrier.", "At a charge of −1, it has 2 I at 2.04 Å, where Cl had 2 I at 2.68 Å, and lies 0.6 Å off the site. At a charge of 0, with one unpaired electron and 89% of the atoms' spin on one O, one I and one Cl, it has 2 I at 1.91 to 2.25 Å, where Cl had 2 I at 2.68 Å, and lies 0.6 Å off the site. At a charge of +1, it has 2 I at 1.78 to 2.56 Å, where Cl had 2 I at 2.68 Å, and lies 0.9 Å off the site, and one Cl atom has moved 1.0 Å towards the defect's site.", "With self-interaction taken out, the study in r²SCAN traps a hole 1.57 eV from the valence-band top, at a charge of 0. Methods can differ by half an eV or more on such a carrier, even on one structure.", "HSE06 often makes so wide a gap too narrow, by a few tenths of an eV or, in the widest, by over 2 eV, so levels may lie further from one edge or both than is given, and one just inside the true gap may be missed."]}, "run_times": {"this_property": ["Our DFT code, r²SCAN single point (16 atoms, 24 k-points): 18 s on 4 vCPUs (Intel Xeon).", "Our DFT code, r²SCAN single point (16 atoms, 90 k-points): 13 s on 16 vCPUs (Intel Xeon).", "Our DFT code, r²SCAN single point with band energies, 4 runs (16 atoms, 24 k-points): from 7 s (bands at 42 k-points) to 12 s (bands at 72 k-points) on 16 vCPUs (Intel Xeon), summing to 37 s.", "Our DFT code, r²SCAN single point with band energies, 3 runs (16 atoms): from 28 s to 29 s (both of those: 24 k-points, bands at 15 k-points) on 4 vCPUs (Intel Xeon), summing to 85 s.", "Our DFT code, HSE06 single point with band energies (16 atoms, 24 k-points, bands at 4 k-points): 95 s on 32 vCPUs (Intel Xeon).", "Our DFT code, r²SCAN DFPT Γ-point phonons, permittivity and Born charges with their ground state (16 atoms, 40 k-points, further k-points of its own for the field's response): 80 s on 16 vCPUs (Intel Xeon).", "pydefect, finite-size charge corrections, 19 runs: 2 to 3 s each on 4 vCPUs (AMD EPYC), summing to 41 s.", "Its runs, timed or not, include those on the perfect crystal, and the semilocal search for the defect's structures."]}}